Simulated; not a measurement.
{"series": "Capture at the levels of Lu_Hf in monoclinic HfO₂", "what_changes": "the charge", "about": "These values are gathered from the members' own records, and the series may have further members that aren't given here. A pair of members is compared in the methods that have both. The methods disagree on it if two put it in opposite orders, each by more than any stated margin, and it's otherwise too close to tell if one is within that margin. Signs are counted likewise. A percentage is null where the mean size is within the margin. Agreement between methods doesn't show that they're right.", "quantities": [{"quantity": "the level above the valence band, in eV", "methods_and_checks": ["DFT, in supercells of 120 to 224 sites, with the screened hybrid HSE06, r²SCAN with 1/ε∞ of exact exchange (DD-r²SCAN), the middle-range hybrid HISS and plain r²SCAN. Each has its own band edges and its own curves, along the line between the two charges' minima. A small v is a vacancy. HSE06's levels passed their lab check, missing 55 measured ones, mostly in Si, Ge and GaN, by 0.13 eV on average (10% of the gap), while HISS's and r²SCAN's failed it. HSE06's differences within a host missed by 0.14 eV, nearly their own mean size, its only three in oxides were about 0.4 eV too shallow, and no gate oxide or silicon nitride was checked."], "members": [{"member": "(+1/0)", "note": "Its own record has further notes. The search for starts, in HSE06 or r²SCAN, met a state well under its own lowest Lu_Hf(+1), at this charge or another, in which the host had rearranged further or another defect had formed. That state wasn't taken as a start.", "HSE06": 0.28, "DD-r²SCAN": 0.75, "HISS": 0.78}, {"member": "(0/-1)", "note": "Its own record has further notes.", "HSE06": 0.51, "DD-r²SCAN": 0.99, "HISS": 1.03}], "agreement": {"margin": 0.03, "all methods": {"on_each_member's_sign": {"agree": 2, "disagree": 0}, "on_each_pair's_order": {"disagree": 0}}, "DD-r²SCAN against HSE06": {"on_each_member's_sign": {"agree": 2, "disagree": 0}, "on_each_pair's_order": {"disagree": 0}, "mean_difference": 0.475, "mean_absolute_difference_as_percent_of_the_mean_size": 120.3, "mean_absolute_difference_in_changes_between_members_as_percent_of_their_mean_size": 4.3}, "HISS against HSE06": {"on_each_member's_sign": {"agree": 2, "disagree": 0}, "on_each_pair's_order": {"disagree": 0}, "mean_difference": 0.51, "mean_absolute_difference_as_percent_of_the_mean_size": 129.1, "mean_absolute_difference_in_changes_between_members_as_percent_of_their_mean_size": 8.7}}}, {"quantity": "the mean of the two charges' relaxation energies, in eV", "methods_and_checks": ["DFT, in supercells of 120 to 224 sites, with the screened hybrid HSE06, r²SCAN with 1/ε∞ of exact exchange (DD-r²SCAN), the middle-range hybrid HISS and plain r²SCAN. Each has its own band edges and its own curves, along the line between the two charges' minima. A small v is a vacancy. These missed their lab check: 20 in HSE06, mostly in GaN, were too large by 0.17 eV on average (53% of their mean), as an offset and not a factor, though changes within a host were good to 28%."], "members": [{"member": "(+1/0)", "note": "Its own record has further notes. HSE06's, DD-r²SCAN's and HISS's rest on an extended curve."}, {"member": "(0/-1)", "note": "Its own record has further notes. HSE06's, DD-r²SCAN's and HISS's rest on an extended curve.", "DD-r²SCAN": 1.18, "HISS": 1.37}]}, {"quantity": "the classical barrier to capturing a hole, in eV, where the level is in the gap and the curves give one under 2.5", "methods_and_checks": ["DFT, in supercells of 120 to 224 sites, with the screened hybrid HSE06, r²SCAN with 1/ε∞ of exact exchange (DD-r²SCAN), the middle-range hybrid HISS and plain r²SCAN. Each has its own band edges and its own curves, along the line between the two charges' minima. A small v is a vacancy. These missed their lab check: half of 16 in HSE06 were 0.12 to 2.3 eV where the measured activation energy is under 0.09, so a high one doesn't show that the real capture is slow."], "members": [{"member": "(+1/0)", "note": "Its own record has further notes. HSE06's, DD-r²SCAN's and HISS's rest on an extended curve."}, {"member": "(0/-1)", "note": "Its own record has further notes. HSE06's, DD-r²SCAN's and HISS's rest on an extended curve.", "HSE06": 0.06, "DD-r²SCAN": 0.0}]}]}